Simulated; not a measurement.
{"formula": "Au3NbTe4", "space_group": "P-43m", "property": "point defect", "of": {"defect": "Co on Nb's site"}, "method": {"name": "HSE06 supercell at one k-point, with the atoms held where r²SCAN+rVV10 left them after a search in PBEsol, and corrected for its size", "program": "VASP 6.6.1, with our DFT code for the band gap and the permittivities, and pydefect 0.10.1 for the correction", "known_error": "Twelve levels of V to Ni in five semiconductors, none an oxide or halide, lay 0.2 eV too near the valence band on average and up to 0.75."}, "notes": ["Charges from +4 to −4 were calculated, in a supercell of 48 atoms whose images lie 10.8 Å apart. There, at one mean-value k-point, away from Γ, VASP relaxed 52 defect structures with PBEsol, and then, with r²SCAN+rVV10, the best at each charge that the defect held. A relaxation stops, often at its first step in the second functional, once it is predicted to gain under 4 meV more in the first or 8 meV in the second, and that gain is counted. One that runs out of steps may have up to 50 meV left. The size correction (after Kumagai and Oba) uses a static permittivity of 11.1.", "Where Co has a partly filled d or f shell, its levels are less sure, since its structures and spins come from semilocal functionals, and a hybrid too can misplace such a shell.", "Only the nearest neighbours are listed, so longer bonds may be left out.", "The remaining notes are on the crystal's structure and ground state.", "Without spin–orbit coupling, a narrow gap in r²SCAN+rVV10 of a compound of Sb, Te, Hg or Tl can be too wide as well as too narrow."], "caution": "Some of these results are doubtful; see the notes after them.", "values": {"host_band_gap_eV": 1.57, "stable_charges": [0, -1, -3], "transition_levels": [{"charges": "0/-1", "above_valence_band_eV": 0.18, "below_conduction_band_eV": 1.39}, {"charges": "-1/-3", "above_valence_band_eV": 0.61, "below_conduction_band_eV": 0.97}]}, "structure": {"cell": {"a": 6.209}, "sites": [["Au", "3c", 0, 0.5, 0.5], ["Nb", "1b", 0.5, 0.5, 0.5], ["Te", "4e", 0.2462, 0.2462, 0.2462]], "relaxed_in": "r²SCAN+rVV10", "starting_structure": "a calculated one from the Alexandria database"}, "ground_state": {"method": "r²SCAN+rVV10", "program": "our DFT code", "energy_above_hull_meV_per_atom": 1, "magnetic_order": "none"}, "notes_on_the_results": {"notes": ["VASP then ran HSE06 on seven of the defect's structures and on the perfect cell, with the atoms held. Those are the states that were stable in r²SCAN or might become so, with any other spin that lay lowest in PBEsol but that neither of the two could hold, and the hybrid hasn't tested any other charge. The valence-band top is the perfect cell's highest level, moved by r²SCAN's step from its k-point to the true top, and the gap of 1.6 eV is HSE06's by our DFT code. These values leave out spin–orbit coupling, which narrows the ground state's gap by 0.09 eV.", "As the Fermi level rises through the gap, the defect's charge goes from 0 to −1, then −3. (0/−1) lies 0.18 eV above the valence-band top and 1.39 eV below the conduction-band bottom. (−1/−3) lies 0.61 eV above the valence-band top and 0.97 eV below the conduction-band bottom. It takes more than one electron at once (negative U), and there the charge −2 lies 0.31 eV higher. No positive state was found to be stable in the gap (though the crossing (+1/0) lies only 0.07 eV inside the valence band).", "Counting from the valence-band top, the study from r²SCAN+rVV10's energies, in the same gap, has (0/−1) at 0.31 eV; (−1/−3) at 0.71 eV.", "At a charge of −3, with three unpaired electrons and 85% of the atoms' spin on one Co, it has 6 Au at 2.71 to 2.78 Å and 3 Te at 2.73 to 3.08 Å, where Nb had 4 Te at 2.73 Å and 6 Au at 3.10 Å (of which 1 Te is now 3.77 Å away), and lies 0.4 Å off the site, and 3 Au atoms have moved 0.6 to 0.8 Å towards the defect's site. At a charge of −1, with five unpaired electrons and 57% of the atoms' spin on one Co, it has 4 Te at 2.67 to 2.82 Å and 6 Au at 2.89 to 3.16 Å, where Nb had 4 Te at 2.73 Å and 6 Au at 3.10 Å. At a charge of 0, with two unpaired electrons and 74% of the atoms' spin on one Co, it has 4 Te at 2.58 to 2.68 Å and 4 Au at 2.76 to 3.13 Å, where Nb had 4 Te at 2.73 Å and 6 Au at 3.10 Å (of which 2 Au are now 3.52 to 3.70 Å away), and lies 0.5 Å off the site.", "At a charge of +1, HSE06 leaves a force of 0.9 eV/Å, net of any in the perfect cell, on an atom of a localised state that misses being stable by 0.07 eV, so that state might gain up to some tenths of an eV by relaxing.", "In r²SCAN another spin lay about as low at a charge of 0. The hybrid may not have been run with that spin, so such a charge may be more stable than it seems here."]}, "run_times": {"this_property": ["Our DFT code, r²SCAN single point, 2 runs (8 atoms): 8 s (54 k-points) and 11 s (256 k-points) on 4 vCPUs (AMD EPYC).", "Our DFT code, r²SCAN single point with band energies, 2 runs (8 atoms, 54 k-points): 11 s (bands at 14 k-points) and 13 s (bands at 19 k-points) on 4 vCPUs (AMD EPYC).", "Our DFT code, HSE06 single point with band energies (8 atoms, 54 k-points, bands at 4 k-points): 65 s on 16 vCPUs (AMD EPYC).", "Our DFT code, r²SCAN single point with band energies (8 atoms, 5×5×5 k-mesh, bands at 4 k-points): 12 s on 4 vCPUs (AMD EPYC).", "Our DFT code, r²SCAN DFPT Γ-point phonons, permittivity and Born charges with their ground state (8 atoms, 5×5×5 k-mesh, further k-points of its own for the field's response): 48 s on 16 vCPUs (AMD EPYC).", "pydefect, finite-size charge corrections, 67 runs: 1 to 4 s each on 4 vCPUs, summing to 2.5 min.", "Its runs, timed or not, include those on the perfect crystal, and the semilocal search for the defect's structures."]}}